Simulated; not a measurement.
{"formula": "LaAgC", "space_group": "C2/m", "property": "band gap", "method": {"name": "HSE06, without phonons or spin–orbit coupling", "program": "dft", "known_error": "In our tests HSE06 closed several narrow gaps, of up to 0.3 eV, and an optical one of 0.75 eV. A zero can also be false where the real crystal has a lower symmetry."}, "values": {"band_gap_eV": 0.0}, "structure": {"cell": {"a": 8.359, "b": 4.143, "c": 7.449, "beta": 104.1}, "sites": [["La", "4i", 0.1066, 0, 0.3112], ["Ag", "4i", 0.3526, 0, 0.0367], ["C", "4i", 0.4197, 0, 0.4588]], "relaxed_in": "r²SCAN", "starting_structure": "a calculated one from the Alexandria database"}, "ground_state": {"method": "r²SCAN", "program": "dft", "energy_above_hull_meV_per_atom": 47, "band_gap_eV": 0.0, "magnetic_order": "none"}, "run_times": {"this_property": ["HSE06 single point with band energies (6 atoms, 147 k-points, bands at 10 k-points): 24 s on 16 vCPUs (Intel Xeon)."]}}